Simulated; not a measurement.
{"formula": "Pa2NHSe2", "space_group": "Ibam", "property": "electric field gradients and quadrupole couplings", "method": {"name": "r²SCAN", "program": "dft", "known_error": "In our tests on 74 crystals, none a known magnet or with a U, 83 quadrupole couplings lay typically 10% from the measured ones, but small ones can be far off, and in four salts with nearly degenerate d orbitals Fe's Mössbauer splittings were mostly 1.6 to 3 times too large."}, "notes": ["The gradients are for atoms at rest. Vzz is the tensor's principal value of largest size. A coupling is the size of eQVzz/h, for the isotope's tabulated quadrupole moment Q (Stone, IAEA, INDC(NDS)-0833, 2021).", "Spin–orbit coupling is left out, which can move the gradients at and beside Pa. In our tests it moved some heavy elements' by next to nothing, and Bi's in Bi₂Se₃ by over half.", "The gradients are those of the magnetic state, whose order, uneven filling of the orbitals or slight distortion can give a site a gradient or an asymmetry that the structure's symmetry forbids. Where it makes a site's atoms differ, the largest is given. An NQR line leaves out the hyperfine field of that order, which would split it.", "Our tests had no ²H, and no ¹⁴N in a molecule. Where water or a CH₃, NH₃ or NH₄ group turns, a measured coupling is an average, and can be far smaller.", "The remaining notes are on the crystal's structure and ground state.", "Few compounds of Pa have been made, so a missing competing phase is likelier than usual.", "A partly filled 5f shell has several states in r²SCAN, and a calculation can end in one that is up to 0.1 eV per atom above the lowest, with another gap and another ranking of the magnetic orders. In our tests, r²SCAN's volumes for metals with moments on uranium, plutonium or americium ran from 6% too small to 15% too large.", "The ground state's moments on protactinium are the spins alone, without the orbital moments that spin–orbit coupling brings. The real moments on protactinium, and their order, may be quite different, and in many such metals they vanish.", "DFT can miss strong correlation in the 5f bands of protactinium, so the real states at the Fermi level may be quite different.", "r²SCAN can give a metal moments that are too large, or that the real one lacks, and can choose the wrong order."], "caution": "Some of these results are doubtful; see the notes after them.", "values": {"sites": {"Pa": {"Vzz_1e21_V_per_m2": null}, "N": {"Vzz_1e21_V_per_m2": -0.44, "asymmetry": 0.45, "Vzz_axis": "along c", "isotope": "14N", "quadrupole_coupling_size_MHz": 0.218, "highest_NQR_line_MHz": 0.188}, "H": {"Vzz_1e21_V_per_m2": 0.08, "asymmetry": 0.08, "isotope": "2H", "quadrupole_coupling_size_MHz": 0.0053, "highest_NQR_line_MHz": 0.0041}, "Se": {"Vzz_1e21_V_per_m2": -1.84, "asymmetry": 0.46}}}, "structure": {"cell": {"a": 5.504, "b": 13.95, "c": 5.625}, "sites": [["Pa", "8j", 0.2263, 0.0954, 0], ["N", "4a", 0, 0, 0.25], ["H", "4b", 0.5, 0, 0.25], ["Se", "8j", 0.231, 0.3226, 0]], "relaxed_in": "r²SCAN", "starting_structure": "a calculated one from the Alexandria database"}, "ground_state": {"method": "r²SCAN", "program": "dft", "energy_above_hull_meV_per_atom": 14, "magnetic_order": "ferromagnetic", "kind_of_order_is_decided_in_this_method": false}, "notes_on_the_results": {"notes": ["In 10²¹ V/m², Vzz comes out as +32.2 (asymmetry 0.14) at Pa. That isn't given as a value, since the f shell may be partly filled, and this calculation can't be relied on for which of its orbitals are filled.", "By Löwdin's projections, N's p orbital along the axis of Vzz holds 1.32 electrons, and the two across it 1.32 each on average. These counts move charge from anions to cations, so they compare only between sites with like neighbours, and to about 0.03 electron. In our tests an imbalance of under 0.2 electron followed the gradient poorly.", "At H and Se, a coarser mesh of k-points may change the gradient by up to a quarter, or by 0.04 × 10²¹ V/m² where it is small.", "The remaining notes are on the crystal's structure and ground state.", "The magnetic order is undecided, since the lowest states are too close to rank with confidence.", "Spin–orbit coupling takes the ground state's density of states at the Fermi level from 0.29 to 0.53 per eV per atom. So large a change may come from a sharp peak, and is then unreliable."]}, "run_times": {"this_property": ["r²SCAN single point with electric field gradients, 2 runs (12 atoms, spin-polarised): 82 s (400 k-points) and 3.1 min (864 k-points) on 16 vCPUs (Intel Xeon).", "r²SCAN single point (12 atoms, 400 k-points, spin-polarised): 79 s on 16 vCPUs (Intel Xeon).", "Together these used 93 vCPU-minutes."]}}